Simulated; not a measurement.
{"material": "amorphous ZrO₂ on SiGe", "family": "amorphous oxides melted in DFT on cubic channels", "design": {"channel": "SiGe", "host": "Zr", "guest": null, "share": 0.3, "nitrogen": 0}, "what": "one periodic stack of amorphous ZrO₂ and SiGe(001), with two interfaces", "formula": "Zr38Ge44O92Si44", "method": "A stack is periodic, with two abrupt interfaces on SiGe(001), and has no native oxide, interlayer, hydrogen or fixed charge. The insulator has just enough extra anions to take the electrons of the faces' cut bonds. The channel is an unstrained, ordered cell of eight atoms, and not a random alloy. The insulator was first melted and quenched between the faces by the learned potential PET-MAD. It was melted again by Langevin dynamics in r²SCAN (420 eV, Γ point, steps of 3 fs, every mass set to 25 u), for 3.6 ps at 4500 K, and cooled over 8.1 ps. The channel was held as the potential had left it, and its outer three planes were freed below 1100 K. Then r²SCAN relaxed it for up to about eight steps at one k-point, with the channel's inner planes held, and lined up the two sides by the potentials at their atoms. The insulator's edges are medians over 6 cells of the glass alone, which PET-MAD quenched and r²SCAN relaxed. They are from PBE0 with 1/ε∞ of exact exchange, in one snapshot of PET-MAD's zero-point and 300 K vibrations. The channel's edges are HSE06's at r²SCAN's lattice, with the valence edge raised as spin–orbit coupling raises r²SCAN's. The code is our DFT code, but for the channel's lattice and spin–orbit shift and the glass's ε∞, which are VASP's.", "check_against_measurements": {"summary": "This method failed its check, on eight pairs whose measured values were already known, all by internal photoemission in one group. The insulator's conduction edge over the channel's valence edge was 0.46 eV off about its mean miss (root mean square), where 0.35 was asked. The same stacks gave about 0.6 without the DFT melt, and one value for every pair would give 0.22. The edge lay 0.4 eV too low on silicon, on average, with ZrO₂'s 0.9 eV too low, and 0.4 eV too high on Ge and GaAs. Barriers for holes weren't scored. The channel's gap, which the barrier for electrons subtracts, is unchecked, as are the density, the permittivity and the bonds.", "properties": {}}, "caveats": ["The channel's faces keep much of the shape that the potential gave them. In trials, about three quarters of silicon's bonds to the insulator outlasted the DFT melt, and a third of Ge's and GaAs's. A silica-rich glass may melt only in part, as half or more of a silica layer's bonds outlasted it too.", "A stack has a gap if r²SCAN gives it over 0.3 eV at its one k-point. The others are averaged in, and the mean is unsound if they are the majority.", "By our own rule, a cell is partly crystallised if its cations' strongest Bragg peak is over half a perfect crystal's. Glassy ones have 0.15 to 0.4 of it, and some lie between.", "The hybrid's gaps of these glasses can miss those of real films by about 2 eV either way. Silica's is 9.9 eV against a measured 8.9 (Afanas'ev and Stesmans, 2000)."], "this_stack": {"electron_barrier_ev": 1.275, "hole_barrier_ev": 3.292, "r2scan_gap_at_one_k_point_ev": 1.107}, "mean_of_all_stacks": {"electron_barrier_ev": 1.351, "hole_barrier_ev": 3.216, "percent_with_a_gap": 100.0}, "partly_crystallised": false, "strongest_bragg_peak_of_the_cations": 0.365, "mean_atom_of_the_channel_faces": {"bonds_to_insulator_anions": 2.0, "bonds_to_insulator_cations": 0.0, "bonds_along_the_face": 0.0, "share_with_under_four_bonds": 0.125}, "largest_force_left_ev_angstrom": 0.172, "without_the_dft_melt": {"electron_barrier_ev": 1.511, "hole_barrier_ev": 3.056}, "share_of_face_bonds_that_outlasted_the_dft_melt": 0.48, "share_of_insulator_bonds_that_outlasted_it": 0.12, "oxygen_oxygen_bonds": 0, "structure_from_learned_potential": {"lattice_angstrom": [[11.106, 0.0, 0.0], [0.0, 11.106, 0.0], [0.0, 0.0, 30.342]], "sites_fractional": [["Si", 0.0175, 0.0289, 0.4639], ["Ge", 0.2529, 0.2172, 0.4645], ["Si", 0.0367, 0.5184, 0.4668], ["Ge", 0.242, 0.7323, 0.4555], ["Si", 0.5253, 0.0228, 0.4546], ["Ge", 0.7362, 0.2424, 0.4584], ["Si", 0.5173, 0.5281, 0.4554], ["Ge", 0.7189, 0.7499, 0.4625], ["Si", 0.1316, 0.3727, 0.4194], ["Ge", 0.3807, 0.1207, 0.4098], ["Si", 0.117, 0.8807, 0.417], ["Ge", 0.3778, 0.6223, 0.4077], ["Si", 0.6249, 0.3856, 0.4125], ["Ge", 0.8841, 0.129, 0.4136], ["Si", 0.6244, 0.8815, 0.4095], ["Ge", 0.883, 0.6229, 0.4209], ["Si", 0.0077, 0.2554, 0.3688], ["Ge", 0.2444, 0.9968, 0.3672], ["Si", 0.0002, 0.7513, 0.3701], ["Ge", 0.2449, 0.4944, 0.3668], ["Si", 0.5043, 0.2545, 0.367], ["Ge", 0.7538, 0.0058, 0.3662], ["Si", 0.5028, 0.7525, 0.3653], ["Ge", 0.7541, 0.5063, 0.3682], ["Si", 0.1223, 0.125, 0.3203], ["Ge", 0.3778, 0.375, 0.3203], ["Si", 0.1223, 0.625, 0.3203], ["Ge", 0.3778, 0.875, 0.3203], ["Si", 0.6223, 0.125, 0.3203], ["Ge", 0.8778, 0.375, 0.3203], ["Si", 0.6223, 0.625, 0.3203], ["Ge", 0.8778, 0.875, 0.3203], ["Si", 0.0027, 0.0, 0.2745], ["Ge", 0.2472, 0.25, 0.2745], ["Si", 0.0027, 0.5, 0.2745], ["Ge", 0.2472, 0.75, 0.2745], ["Si", 0.5027, 0.0, 0.2745], ["Ge", 0.7472, 0.25, 0.2745], ["Si", 0.5027, 0.5, 0.2745], ["Ge", 0.7472, 0.75, 0.2745], ["Si", 0.1223, 0.375, 0.2288], ["Ge", 0.3778, 0.125, 0.2288], ["Si", 0.1223, 0.875, 0.2288], ["Ge", 0.3778, 0.625, 0.2288], ["Si", 0.6223, 0.375, 0.2288], ["Ge", 0.8778, 0.125, 0.2288], ["Si", 0.6223, 0.875, 0.2288], ["Ge", 0.8778, 0.625, 0.2288], ["Si", 0.0027, 0.25, 0.183], ["Ge", 0.2472, 0.0, 0.183], ["Si", 0.0027, 0.75, 0.183], ["Ge", 0.2472, 0.5, 0.183], ["Si", 0.5027, 0.25, 0.183], ["Ge", 0.7472, 0.0, 0.183], ["Si", 0.5027, 0.75, 0.183], ["Ge", 0.7472, 0.5, 0.183], ["Si", 0.1223, 0.125, 0.1373], ["Ge", 0.3778, 0.375, 0.1373], ["Si", 0.1223, 0.625, 0.1373], ["Ge", 0.3778, 0.875, 0.1373], ["Si", 0.6223, 0.125, 0.1373], ["Ge", 0.8778, 0.375, 0.1373], ["Si", 0.6223, 0.625, 0.1373], ["Ge", 0.8778, 0.875, 0.1373], ["Si", 0.9949, 0.0118, 0.0932], ["Ge", 0.2422, 0.2521, 0.0907], ["Si", 0.0045, 0.4981, 0.088], ["Ge", 0.2475, 0.7467, 0.0909], ["Si", 0.5045, 0.0014, 0.0931], ["Ge", 0.7467, 0.2555, 0.087], ["Si", 0.5007, 0.5026, 0.0888], ["Ge", 0.7519, 0.7456, 0.093], ["Si", 0.1113, 0.3604, 0.0406], ["Ge", 0.3795, 0.1232, 0.0489], ["Si", 0.1078, 0.8748, 0.0535], ["Ge", 0.3805, 0.6329, 0.0409], ["Si", 0.6106, 0.374, 0.0391], ["Ge", 0.9012, 0.1504, 0.0413], ["Si", 0.6307, 0.8786, 0.0509], ["Ge", 0.8765, 0.629, 0.0425], ["Si", 0.0462, 0.195, 0.9721], ["Ge", 0.2371, 0.9944, 0.0104], ["Si", 0.98, 0.7841, 0.0019], ["Ge", 0.2643, 0.4736, 0.0001], ["Si", 0.4656, 0.2535, 0.9954], ["Ge", 0.7715, 0.9987, 0.008], ["Si", 0.525, 0.7619, 0.0004], ["Ge", 0.716, 0.5352, 0.9972], ["O", 0.0246, 0.8993, 0.885], ["O", 0.8403, 0.5227, 0.6626], ["O", 0.2833, 0.6215, 0.6313], ["O", 0.3356, 0.7676, 0.5007], ["O", 0.7665, 0.5523, 0.7847], ["O", 0.6268, 0.7315, 0.7461], ["Zr", 0.7607, 0.1563, 0.6519], ["O", 0.5486, 0.8152, 0.6758], ["O", 0.0499, 0.826, 0.6917], ["O", 0.1788, 0.1196, 0.7653], ["Zr", 0.7099, 0.8936, 0.7123], ["O", 0.6582, 0.6346, 0.6266], ["O", 0.1197, 0.8964, 0.6112], ["O", 0.5879, 0.65, 0.4755], ["O", 0.9549, 0.566, 0.7329], ["O", 0.4531, 0.8416, 0.8789], ["O", 0.8601, 0.8326, 0.5891], ["O", 0.2204, 0.7097, 0.8701], ["O", 0.8573, 0.7877, 0.7534], ["Zr", 0.7798, 0.6233, 0.7206], ["O", 0.7915, 0.2812, 0.5105], ["O", 0.6667, 0.9925, 0.7831], ["O", 0.4622, 0.4504, 0.4946], ["O", 0.6561, 0.4845, 0.7044], ["Zr", 0.1648, 0.8187, 0.9139], ["O", 0.7885, 0.2879, 0.9171], ["O", 0.5142, 0.8487, 0.9566], ["Zr", 0.9569, 0.2494, 0.8814], ["O", 0.61, 0.6566, 0.9773], ["Zr", 0.9903, 0.9743, 0.6482], ["O", 0.5163, 0.297, 0.5742], ["Zr", 0.6074, 0.6297, 0.8032], ["O", 0.4944, 0.4717, 0.6237], ["O", 0.8871, 0.8918, 0.9832], ["Zr", 0.0143, 0.1639, 0.7336], ["O", 0.9605, 0.1156, 0.9384], ["O", 0.9149, 0.0809, 0.777], ["O", 0.4449, 0.2392, 0.7804], ["O", 0.4245, 0.0965, 0.6021], ["O", 0.1653, 0.1175, 0.9821], ["Zr", 0.491, 0.7865, 0.5304], ["O", 0.7943, 0.0857, 0.8692], ["O", 0.8434, 0.3111, 0.8308], ["O", 0.7693, 0.3019, 0.6075], ["O", 0.889, 0.2532, 0.686], ["O", 0.6294, 0.0265, 0.6695], ["Zr", 0.8482, 0.6711, 0.616], ["O", 0.3888, 0.1155, 0.6849], ["Zr", 0.2086, 0.4042, 0.8961], ["Zr", 0.1585, 0.4892, 0.6052], ["Zr", 0.7671, 0.1394, 0.8009], ["O", 0.067, 0.3932, 0.8545], ["O", 0.6351, 0.7897, 0.8359], ["Zr", 0.3555, 0.1048, 0.7515], ["O", 0.2397, 0.684, 0.7376], ["O", 0.5886, 0.3152, 0.8694], ["Zr", 0.5664, 0.3508, 0.7345], ["O", 0.2212, 0.5195, 0.9471], ["Zr", 0.6526, 0.1686, 0.9094], ["O", 0.0371, 0.641, 0.6209], ["Zr", 0.4994, 0.1396, 0.5439], ["Zr", 0.9747, 0.4176, 0.6869], ["Zr", 0.4064, 0.4501, 0.5578], ["Zr", 0.2943, 0.5038, 0.7125], ["O", 0.7236, 0.0433, 0.9537], ["O", 0.9282, 0.9871, 0.5034], ["O", 0.4683, 0.8412, 0.5936], ["Zr", 0.4134, 0.9791, 0.9171], ["O", 0.7956, 0.5254, 0.5756], ["Zr", 0.171, 0.7647, 0.6472], ["O", 0.8734, 0.0692, 0.6063], ["Zr", 0.2587, 0.6261, 0.8114], ["Zr", 0.4331, 0.3524, 0.8348], ["Zr", 0.0306, 0.7535, 0.7547], ["O", 0.0087, 0.3422, 0.7505], ["Zr", 0.4261, 0.2656, 0.6395], ["O", 0.3709, 0.3567, 0.9797], ["O", 0.5437, 0.0522, 0.872], ["O", 0.9839, 0.4599, 0.5109], ["O", 0.0764, 0.3024, 0.9359], ["O", 0.2805, 0.4683, 0.7751], ["O", 0.1265, 0.1175, 0.4792], ["O", 0.7606, 0.5129, 0.9432], ["O", 0.6056, 0.5796, 0.8715], ["O", 0.0553, 0.1358, 0.85], ["O", 0.5297, 0.4643, 0.7886], ["O", 0.128, 0.6299, 0.4753], ["Zr", 0.1658, 0.0112, 0.8281], ["O", 0.3181, 0.2733, 0.8764], ["O", 0.1488, 0.452, 0.6776], ["O", 0.2379, 0.4997, 0.548], ["O", 0.7604, 0.8213, 0.91], ["O", 0.06, 0.7423, 0.9608], ["O", 0.8472, 0.0134, 0.693], ["O", 0.6067, 0.2776, 0.6663], ["O", 0.3476, 0.2196, 0.5115], ["O", 0.3239, 0.8525, 0.6745], ["O", 0.5015, 0.1653, 0.9532], ["O", 0.3311, 0.4989, 0.856], ["Zr", 0.7383, 0.4461, 0.8837], ["O", 0.1146, 0.8716, 0.7927], ["Zr", 0.8025, 0.9656, 0.5518], ["O", 0.6119, 0.1349, 0.4745], ["Zr", 0.4824, 0.668, 0.6305], ["O", 0.7973, 0.7654, 0.6741], ["O", 0.0736, 0.6166, 0.8026], ["O", 0.6541, 0.0562, 0.5641], ["O", 0.4745, 0.9717, 0.5018], ["O", 0.6932, 0.242, 0.7555], ["Zr", 0.8723, 0.9601, 0.9115], ["Zr", 0.8789, 0.3777, 0.5586], ["Zr", 0.4593, 0.9662, 0.6495], ["O", 0.4242, 0.7228, 0.7957], ["O", 0.294, 0.355, 0.611], ["O", 0.6906, 0.8278, 0.5153], ["O", 0.4405, 0.6096, 0.6968], ["O", 0.2855, 0.9021, 0.9646], ["O", 0.4731, 0.6258, 0.5614], ["O", 0.8733, 0.5338, 0.86], ["Zr", 0.6736, 0.4446, 0.6347], ["O", 0.4604, 0.944, 0.747], ["O", 0.0057, 0.3871, 0.609], ["Zr", 0.518, 0.9245, 0.8166], ["O", 0.0834, 0.0962, 0.678], ["Zr", 0.6069, 0.7462, 0.9018], ["Zr", 0.9479, 0.4766, 0.8041], ["Zr", 0.4187, 0.7684, 0.728], ["O", 0.2515, 0.9772, 0.8884], ["O", 0.3996, 0.3542, 0.7011], ["O", 0.3492, 0.0156, 0.8125]]}, "structure_after_r2scan_melt": {"lattice_angstrom": [[11.106, 0.0, 0.0], [0.0, 11.106, 0.0], [0.0, 0.0, 30.342]], "sites_fractional": [["Si", 0.0291, 0.0085, 0.4598], ["Ge", 0.237, 0.2405, 0.4688], ["Si", 0.0335, 0.5223, 0.464], ["Ge", 0.2478, 0.7508, 0.4621], ["Si", 0.5148, 0.0196, 0.4541], ["Ge", 0.73, 0.2238, 0.4554], ["Si", 0.5084, 0.5082, 0.4514], ["Ge", 0.7163, 0.7291, 0.4559], ["Si", 0.1249, 0.3725, 0.4154], ["Ge", 0.3651, 0.1298, 0.4138], ["Si", 0.1251, 0.8666, 0.4115], ["Ge", 0.3673, 0.6251, 0.4104], ["Si", 0.6171, 0.3672, 0.4108], ["Ge", 0.8835, 0.1174, 0.4145], ["Si", 0.6156, 0.8738, 0.41], ["Ge", 0.8838, 0.6221, 0.4175], ["Si", 0.0024, 0.2523, 0.368], ["Ge", 0.2465, 0.998, 0.3671], ["Si", 0.9982, 0.7508, 0.3668], ["Ge", 0.2431, 0.4961, 0.3664], ["Si", 0.4944, 0.244, 0.3651], ["Ge", 0.7497, 0.9958, 0.3675], ["Si", 0.4994, 0.7466, 0.3643], ["Ge", 0.7502, 0.4969, 0.3687], ["Si", 0.1223, 0.125, 0.3203], ["Ge", 0.3778, 0.375, 0.3203], ["Si", 0.1223, 0.625, 0.3203], ["Ge", 0.3778, 0.875, 0.3203], ["Si", 0.6223, 0.125, 0.3203], ["Ge", 0.8778, 0.375, 0.3203], ["Si", 0.6223, 0.625, 0.3203], ["Ge", 0.8778, 0.875, 0.3203], ["Si", 0.0027, 0.0, 0.2745], ["Ge", 0.2472, 0.25, 0.2745], ["Si", 0.0027, 0.5, 0.2745], ["Ge", 0.2472, 0.75, 0.2745], ["Si", 0.5027, 0.0, 0.2745], ["Ge", 0.7472, 0.25, 0.2745], ["Si", 0.5027, 0.5, 0.2745], ["Ge", 0.7472, 0.75, 0.2745], ["Si", 0.1223, 0.375, 0.2288], ["Ge", 0.3778, 0.125, 0.2288], ["Si", 0.1223, 0.875, 0.2288], ["Ge", 0.3778, 0.625, 0.2288], ["Si", 0.6223, 0.375, 0.2288], ["Ge", 0.8778, 0.125, 0.2288], ["Si", 0.6223, 0.875, 0.2288], ["Ge", 0.8778, 0.625, 0.2288], ["Si", 0.0027, 0.25, 0.183], ["Ge", 0.2472, 0.0, 0.183], ["Si", 0.0027, 0.75, 0.183], ["Ge", 0.2472, 0.5, 0.183], ["Si", 0.5027, 0.25, 0.183], ["Ge", 0.7472, 0.0, 0.183], ["Si", 0.5027, 0.75, 0.183], ["Ge", 0.7472, 0.5, 0.183], ["Si", 0.1223, 0.125, 0.1373], ["Ge", 0.3778, 0.375, 0.1373], ["Si", 0.1223, 0.625, 0.1373], ["Ge", 0.3778, 0.875, 0.1373], ["Si", 0.6223, 0.125, 0.1373], ["Ge", 0.8778, 0.375, 0.1373], ["Si", 0.6223, 0.625, 0.1373], ["Ge", 0.8778, 0.875, 0.1373], ["Si", 0.9994, 0.9996, 0.0949], ["Ge", 0.2428, 0.2513, 0.089], ["Si", 0.0022, 0.501, 0.091], ["Ge", 0.2499, 0.7449, 0.089], ["Si", 0.4987, 0.0048, 0.0912], ["Ge", 0.7494, 0.2517, 0.0884], ["Si", 0.5087, 0.5018, 0.0879], ["Ge", 0.7437, 0.7546, 0.0945], ["Si", 0.1231, 0.3886, 0.0421], ["Ge", 0.3716, 0.1183, 0.0427], ["Si", 0.1092, 0.8706, 0.0498], ["Ge", 0.3908, 0.6333, 0.0399], ["Si", 0.6349, 0.3808, 0.0383], ["Ge", 0.8813, 0.1183, 0.0469], ["Si", 0.6231, 0.8789, 0.0497], ["Ge", 0.8764, 0.6363, 0.0484], ["Si", 0.0023, 0.1951, 0.9898], ["Ge", 0.2204, 0.0017, 0.0047], ["Si", 0.97, 0.7807, 0.0027], ["Ge", 0.2808, 0.4854, 0.9965], ["Si", 0.4464, 0.2379, 0.9845], ["Ge", 0.7621, 0.9837, 0.0038], ["Si", 0.5336, 0.7514, 0.9981], ["Ge", 0.7437, 0.5417, 0.9964], ["O", 0.7353, 0.5182, 0.842], ["O", 0.9787, 0.5255, 0.8614], ["O", 0.2165, 0.4907, 0.5645], ["O", 0.4536, 0.9477, 0.4946], ["O", 0.4568, 0.9349, 0.5945], ["O", 0.288, 0.0094, 0.7319], ["Zr", 0.5881, 0.6015, 0.5441], ["O", 0.1845, 0.8213, 0.559], ["O", 0.6247, 0.4109, 0.6603], ["O", 0.5722, 0.1996, 0.7381], ["Zr", 0.4716, 0.0537, 0.7196], ["O", 0.2663, 0.5674, 0.8302], ["O", 0.788, 0.2756, 0.5052], ["O", 0.6134, 0.603, 0.4687], ["O", 0.7492, 0.7751, 0.7854], ["O", 0.7035, 0.0393, 0.9497], ["O", 0.3837, 0.12, 0.6631], ["O", 0.6961, 0.2979, 0.8896], ["O", 0.4902, 0.7043, 0.7986], ["Zr", 0.6202, 0.3941, 0.7394], ["O", 0.9822, 0.9458, 0.5063], ["O", 0.2556, 0.422, 0.7582], ["O", 0.4627, 0.4679, 0.5006], ["O", 0.9558, 0.9387, 0.5957], ["Zr", 0.0902, 0.6214, 0.819], ["O", 0.1297, 0.007, 0.8777], ["O", 0.621, 0.6423, 0.9812], ["Zr", 0.3669, 0.2054, 0.8767], ["O", 0.5076, 0.8436, 0.9578], ["Zr", 0.7616, 0.0834, 0.6106], ["O", 0.7783, 0.0413, 0.5486], ["Zr", 0.2027, 0.8622, 0.8987], ["O", 0.5985, 0.6658, 0.6053], ["O", 0.8662, 0.8711, 0.9837], ["Zr", 0.0986, 0.0321, 0.5574], ["O", 0.6587, 0.0649, 0.8658], ["O", 0.9215, 0.2617, 0.8545], ["O", 0.8278, 0.5808, 0.6695], ["O", 0.8809, 0.8186, 0.7019], ["O", 0.0369, 0.3321, 0.0041], ["Zr", 0.3583, 0.861, 0.5409], ["O", 0.2814, 0.0452, 0.5531], ["O", 0.5399, 0.5804, 0.8773], ["O", 0.4859, 0.2517, 0.5572], ["O", 0.0251, 0.229, 0.7727], ["O", 0.015, 0.1889, 0.5558], ["Zr", 0.566, 0.8312, 0.6359], ["O", 0.5069, 0.995, 0.7848], ["Zr", 0.0514, 0.1306, 0.8383], ["Zr", 0.1709, 0.4204, 0.6285], ["Zr", 0.6327, 0.1301, 0.8037], ["O", 0.5166, 0.4466, 0.7938], ["O", 0.2533, 0.8586, 0.8068], ["Zr", 0.1447, 0.8863, 0.7557], ["O", 0.7239, 0.889, 0.6098], ["O", 0.5755, 0.2913, 0.0008], ["Zr", 0.4269, 0.8648, 0.8251], ["O", 0.4941, 0.2239, 0.8322], ["Zr", 0.801, 0.1561, 0.8994], ["O", 0.5696, 0.948, 0.6869], ["Zr", 0.4077, 0.1219, 0.5947], ["Zr", 0.9058, 0.3301, 0.5494], ["Zr", 0.3528, 0.3837, 0.5477], ["Zr", 0.8841, 0.4247, 0.6594], ["O", 0.9224, 0.1958, 0.9463], ["O", 0.9414, 0.7152, 0.5566], ["O", 0.1387, 0.0305, 0.6268], ["Zr", 0.5523, 0.9721, 0.9129], ["O", 0.598, 0.1487, 0.6159], ["Zr", 0.2053, 0.1023, 0.6792], ["O", 0.1308, 0.1037, 0.4801], ["Zr", 0.3741, 0.5586, 0.7704], ["Zr", 0.36, 0.5762, 0.8886], ["Zr", 0.7653, 0.6861, 0.719], ["O", 0.3982, 0.7296, 0.6525], ["Zr", 0.0998, 0.3712, 0.7384], ["O", 0.3548, 0.3491, 0.9778], ["O", 0.0243, 0.9934, 0.7919], ["O", 0.8026, 0.2754, 0.6084], ["O", 0.1273, 0.1214, 0.9834], ["O", 0.0536, 0.4727, 0.6852], ["O", 0.9855, 0.4559, 0.5081], ["O", 0.5862, 0.8391, 0.866], ["O", 0.2644, 0.5544, 0.9425], ["O", 0.3109, 0.5112, 0.6586], ["O", 0.8193, 0.5498, 0.9448], ["O", 0.1247, 0.6293, 0.4838], ["Zr", 0.9009, 0.1303, 0.7327], ["O", 0.2087, 0.2143, 0.8494], ["O", 0.1318, 0.8348, 0.688], ["O", 0.1264, 0.6321, 0.6238], ["O", 0.027, 0.7215, 0.9584], ["O", 0.894, 0.0266, 0.8617], ["O", 0.4099, 0.3867, 0.8848], ["O", 0.8708, 0.2982, 0.7084], ["O", 0.0523, 0.0348, 0.7121], ["O", 0.6132, 0.7024, 0.6872], ["O", 0.2517, 0.9159, 0.957], ["O", 0.456, 0.1565, 0.9397], ["Zr", 0.9275, 0.6491, 0.9073], ["O", 0.7914, 0.0465, 0.7775], ["Zr", 0.8326, 0.8665, 0.5506], ["O", 0.6172, 0.1144, 0.4695], ["Zr", 0.4969, 0.5616, 0.6522], ["O", 0.7084, 0.4604, 0.5607], ["O", 0.4829, 0.473, 0.5899], ["O", 0.0132, 0.7638, 0.7872], ["O", 0.2833, 0.2794, 0.5995], ["O", 0.7425, 0.5172, 0.7515], ["Zr", 0.8677, 0.4103, 0.8201], ["Zr", 0.6228, 0.3365, 0.5974], ["Zr", 0.1058, 0.6591, 0.5578], ["O", 0.4013, 0.0084, 0.8734], ["O", 0.4833, 0.5117, 0.7177], ["O", 0.7118, 0.7527, 0.5165], ["O", 0.9975, 0.4145, 0.6046], ["O", 0.3498, 0.7599, 0.8795], ["O", 0.1615, 0.2741, 0.6822], ["O", 0.2527, 0.6767, 0.7411], ["Zr", 0.234, 0.682, 0.6733], ["O", 0.0009, 0.4839, 0.7811], ["O", 0.4368, 0.7027, 0.5419], ["Zr", 0.6557, 0.6878, 0.8366], ["O", 0.8527, 0.0627, 0.6713], ["Zr", 0.879, 0.8874, 0.8154], ["Zr", 0.5799, 0.3968, 0.8547], ["Zr", 0.9781, 0.9183, 0.6616], ["O", 0.8272, 0.7562, 0.8659], ["O", 0.7141, 0.304, 0.7977], ["O", 0.0864, 0.7287, 0.874]]}, "structure_after_r2scan": {"lattice_angstrom": [[11.106, 0.0, 0.0], [0.0, 11.106, 0.0], [0.0, 0.0, 30.342]], "sites_fractional": [["Si", 0.0283, 0.0052, 0.4593], ["Ge", 0.238, 0.2346, 0.4682], ["Si", 0.0316, 0.5186, 0.4637], ["Ge", 0.2477, 0.7475, 0.4609], ["Si", 0.5157, 0.0153, 0.4547], ["Ge", 0.7274, 0.2188, 0.453], ["Si", 0.5087, 0.5032, 0.4512], ["Ge", 0.7157, 0.7231, 0.4561], ["Si", 0.1228, 0.3673, 0.4171], ["Ge", 0.3701, 0.127, 0.4142], ["Si", 0.1243, 0.8668, 0.4116], ["Ge", 0.3691, 0.6229, 0.411], ["Si", 0.6178, 0.3639, 0.4093], ["Ge", 0.8838, 0.1138, 0.4135], ["Si", 0.6141, 0.8709, 0.4103], ["Ge", 0.8836, 0.6213, 0.4172], ["Si", 0.0009, 0.2496, 0.3678], ["Ge", 0.2465, 0.9988, 0.3667], ["Si", 0.9989, 0.7485, 0.3667], ["Ge", 0.2423, 0.4927, 0.3669], ["Si", 0.4945, 0.2439, 0.3651], ["Ge", 0.7483, 0.9947, 0.3664], ["Si", 0.4967, 0.7451, 0.3651], ["Ge", 0.7486, 0.4986, 0.3679], ["Si", 0.1223, 0.125, 0.3203], ["Ge", 0.3778, 0.375, 0.3203], ["Si", 0.1223, 0.625, 0.3203], ["Ge", 0.3778, 0.875, 0.3203], ["Si", 0.6223, 0.125, 0.3203], ["Ge", 0.8778, 0.375, 0.3203], ["Si", 0.6223, 0.625, 0.3203], ["Ge", 0.8778, 0.875, 0.3203], ["Si", 0.0027, 0.0, 0.2745], ["Ge", 0.2472, 0.25, 0.2745], ["Si", 0.0027, 0.5, 0.2745], ["Ge", 0.2472, 0.75, 0.2745], ["Si", 0.5027, 0.0, 0.2745], ["Ge", 0.7472, 0.25, 0.2745], ["Si", 0.5027, 0.5, 0.2745], ["Ge", 0.7472, 0.75, 0.2745], ["Si", 0.1223, 0.375, 0.2288], ["Ge", 0.3778, 0.125, 0.2288], ["Si", 0.1223, 0.875, 0.2288], ["Ge", 0.3778, 0.625, 0.2288], ["Si", 0.6223, 0.375, 0.2288], ["Ge", 0.8778, 0.125, 0.2288], ["Si", 0.6223, 0.875, 0.2288], ["Ge", 0.8778, 0.625, 0.2288], ["Si", 0.0027, 0.25, 0.183], ["Ge", 0.2472, 0.0, 0.183], ["Si", 0.0027, 0.75, 0.183], ["Ge", 0.2472, 0.5, 0.183], ["Si", 0.5027, 0.25, 0.183], ["Ge", 0.7472, 0.0, 0.183], ["Si", 0.5027, 0.75, 0.183], ["Ge", 0.7472, 0.5, 0.183], ["Si", 0.1223, 0.125, 0.1373], ["Ge", 0.3778, 0.375, 0.1373], ["Si", 0.1223, 0.625, 0.1373], ["Ge", 0.3778, 0.875, 0.1373], ["Si", 0.6223, 0.125, 0.1373], ["Ge", 0.8778, 0.375, 0.1373], ["Si", 0.6223, 0.625, 0.1373], ["Ge", 0.8778, 0.875, 0.1373], ["Si", 0.9986, 0.0009, 0.0942], ["Ge", 0.2428, 0.252, 0.0886], ["Si", 0.0035, 0.5036, 0.0907], ["Ge", 0.249, 0.7457, 0.0899], ["Si", 0.5003, 0.0033, 0.0916], ["Ge", 0.7495, 0.2526, 0.0891], ["Si", 0.507, 0.5008, 0.0879], ["Ge", 0.7496, 0.7512, 0.0935], ["Si", 0.1249, 0.3909, 0.0409], ["Ge", 0.3754, 0.1217, 0.0441], ["Si", 0.1125, 0.8741, 0.0501], ["Ge", 0.3908, 0.6358, 0.041], ["Si", 0.6392, 0.3815, 0.0384], ["Ge", 0.8837, 0.1242, 0.0461], ["Si", 0.6258, 0.8787, 0.0498], ["Ge", 0.8855, 0.6371, 0.0467], ["Si", 0.0068, 0.1945, 0.9884], ["Ge", 0.2244, 0.0035, 0.0059], ["Si", 0.9771, 0.7857, 0.0009], ["Ge", 0.2821, 0.4876, 0.9977], ["Si", 0.4509, 0.2401, 0.9857], ["Ge", 0.763, 0.9856, 0.0033], ["Si", 0.5377, 0.7514, 0.9995], ["Ge", 0.7462, 0.5419, 0.9982], ["O", 0.7254, 0.5115, 0.8378], ["O", 0.9676, 0.5028, 0.8647], ["O", 0.2105, 0.4753, 0.5628], ["O", 0.4553, 0.9454, 0.4954], ["O", 0.4592, 0.9255, 0.5931], ["O", 0.2864, 0.9908, 0.7276], ["Zr", 0.5894, 0.5897, 0.5439], ["O", 0.1905, 0.7939, 0.5586], ["O", 0.6165, 0.3953, 0.661], ["O", 0.5601, 0.1878, 0.7379], ["Zr", 0.4668, 0.0373, 0.7182], ["O", 0.2662, 0.5629, 0.8319], ["O", 0.7962, 0.2724, 0.5012], ["O", 0.6185, 0.5932, 0.4694], ["O", 0.7471, 0.7554, 0.783], ["O", 0.71, 0.0335, 0.9488], ["O", 0.3803, 0.1086, 0.6612], ["O", 0.7279, 0.3023, 0.8812], ["O", 0.4813, 0.6991, 0.8009], ["Zr", 0.605, 0.3831, 0.7388], ["O", 0.9805, 0.9412, 0.5056], ["O", 0.2179, 0.4506, 0.7621], ["O", 0.461, 0.461, 0.5001], ["O", 0.9533, 0.9438, 0.5937], ["Zr", 0.084, 0.5833, 0.8171], ["O", 0.1298, 0.967, 0.8779], ["O", 0.6258, 0.6435, 0.9832], ["Zr", 0.3689, 0.1947, 0.878], ["O", 0.512, 0.8435, 0.9589], ["Zr", 0.7649, 0.0732, 0.6091], ["O", 0.7766, 0.0355, 0.5474], ["Zr", 0.1813, 0.8275, 0.909], ["O", 0.6094, 0.6519, 0.6052], ["O", 0.8674, 0.8721, 0.9843], ["Zr", 0.0906, 0.0396, 0.5575], ["O", 0.6619, 0.0628, 0.8648], ["O", 0.9354, 0.2259, 0.8527], ["O", 0.8277, 0.5728, 0.664], ["O", 0.8784, 0.8062, 0.6989], ["O", 0.0393, 0.3341, 0.0014], ["Zr", 0.3584, 0.8519, 0.5398], ["O", 0.2778, 0.0355, 0.5539], ["O", 0.5356, 0.5701, 0.878], ["O", 0.4832, 0.2426, 0.5567], ["O", 0.0434, 0.1918, 0.7704], ["O", 0.0088, 0.1938, 0.5563], ["Zr", 0.5688, 0.8207, 0.6334], ["O", 0.5059, 0.9845, 0.7842], ["Zr", 0.0612, 0.0942, 0.8364], ["Zr", 0.1675, 0.4105, 0.629], ["Zr", 0.63, 0.1182, 0.8007], ["O", 0.5057, 0.4398, 0.7943], ["O", 0.2578, 0.8592, 0.802], ["Zr", 0.1505, 0.8569, 0.7511], ["O", 0.7289, 0.8794, 0.6083], ["O", 0.5833, 0.2926, 0.9996], ["Zr", 0.4168, 0.8601, 0.8283], ["O", 0.5019, 0.2203, 0.8352], ["Zr", 0.8112, 0.1386, 0.8962], ["O", 0.5678, 0.9318, 0.6855], ["Zr", 0.4075, 0.1095, 0.5941], ["Zr", 0.895, 0.3361, 0.5486], ["Zr", 0.3499, 0.3727, 0.5469], ["Zr", 0.8802, 0.4107, 0.6589], ["O", 0.9241, 0.1854, 0.9453], ["O", 0.9397, 0.7131, 0.5585], ["O", 0.1354, 0.033, 0.6254], ["Zr", 0.5583, 0.9657, 0.9128], ["O", 0.5981, 0.1376, 0.616], ["Zr", 0.202, 0.0959, 0.679], ["O", 0.1288, 0.0992, 0.481], ["Zr", 0.3673, 0.5595, 0.7697], ["Zr", 0.3572, 0.5681, 0.8892], ["Zr", 0.7628, 0.6705, 0.7146], ["O", 0.4006, 0.72, 0.6455], ["Zr", 0.0807, 0.3555, 0.7388], ["O", 0.3598, 0.3523, 0.9797], ["O", 0.0256, 0.9587, 0.7896], ["O", 0.7989, 0.2673, 0.6086], ["O", 0.1307, 0.1201, 0.9821], ["O", 0.0454, 0.4587, 0.6851], ["O", 0.9821, 0.4685, 0.5112], ["O", 0.5832, 0.831, 0.8673], ["O", 0.2613, 0.5546, 0.9443], ["O", 0.3101, 0.5012, 0.6565], ["O", 0.824, 0.5479, 0.9468], ["O", 0.128, 0.6244, 0.4818], ["Zr", 0.9072, 0.1107, 0.7328], ["O", 0.2119, 0.189, 0.8501], ["O", 0.1318, 0.8176, 0.6815], ["O", 0.1231, 0.6121, 0.6226], ["O", 0.0337, 0.7397, 0.9531], ["O", 0.8958, 0.9977, 0.8603], ["O", 0.4062, 0.3787, 0.8857], ["O", 0.8919, 0.2816, 0.7101], ["O", 0.0528, 0.0106, 0.7102], ["O", 0.6069, 0.6898, 0.6861], ["O", 0.2538, 0.9095, 0.9605], ["O", 0.4579, 0.1596, 0.9404], ["Zr", 0.9257, 0.6411, 0.9054], ["O", 0.7892, 0.0329, 0.7766], ["Zr", 0.8342, 0.8606, 0.5488], ["O", 0.6183, 0.1099, 0.471], ["Zr", 0.4979, 0.5513, 0.6517], ["O", 0.7115, 0.4414, 0.5594], ["O", 0.4818, 0.4635, 0.5882], ["O", 0.022, 0.7289, 0.7847], ["O", 0.2807, 0.2727, 0.599], ["O", 0.7314, 0.5011, 0.741], ["Zr", 0.8538, 0.3803, 0.8299], ["Zr", 0.6178, 0.3239, 0.5976], ["Zr", 0.0981, 0.6413, 0.5567], ["O", 0.413, 0.0065, 0.8744], ["O", 0.4708, 0.5036, 0.7178], ["O", 0.7141, 0.7485, 0.5155], ["O", 0.9896, 0.4078, 0.6048], ["O", 0.3363, 0.7568, 0.8832], ["O", 0.168, 0.2691, 0.6841], ["O", 0.2613, 0.6863, 0.736], ["Zr", 0.2393, 0.6755, 0.6673], ["O", 0.9774, 0.45, 0.7847], ["O", 0.4491, 0.6994, 0.5404], ["Zr", 0.6496, 0.6805, 0.8359], ["O", 0.8581, 0.0508, 0.6698], ["Zr", 0.8792, 0.8648, 0.8126], ["Zr", 0.5764, 0.3919, 0.8541], ["Zr", 0.9768, 0.9048, 0.6592], ["O", 0.8244, 0.7425, 0.8646], ["O", 0.7104, 0.2937, 0.7933], ["O", 0.0828, 0.6963, 0.872]]}, "definitions": "The barrier for holes is the channel's valence edge less the insulator's, and that for electrons is the insulator's conduction edge less the channel's. By our own rule, the glass's valence edge passes over one filled level for every 20 anions, which in oxides usually puts it 0.2 to 0.7 eV under the highest, and with nitrogen can put it further. Its conduction edge passes over up to as many empty levels that are spread over fewer than ten atoms.", "run_times": ["r²SCAN and HSE06 on the channel's crystal in our DFT code (8 atoms): 40 s on 16 vCPUs (AMD EPYC).", "melt, quench and vibrations of the glass with PET-MAD, 6 runs (99 atoms): 888 to 1,535 s each on 4 vCPUs (AMD EPYC, Intel Xeon).", "r²SCAN relaxation of the glass in our DFT code, 6 runs (99 atoms): 70 to 394 s each on 16 vCPUs (AMD EPYC, Intel Xeon).", "levels of the glass in our DFT code, once with HSE06 and twice with dielectric-dependent PBE0, 6 runs (99 atoms): 195 to 486 s each on 16 vCPUs (AMD EPYC, Intel Xeon).", "melt and quench of the insulator on the channel with PET-MAD, 4 runs (218 atoms): 1,588 to 2,512 s each on 16 vCPUs (AMD EPYC).", "r²SCAN dynamics of the stack in our DFT code, 156 runs (218 atoms): 641 to 4,249 s each on 16 vCPUs (AMD EPYC, Intel Xeon).", "r²SCAN relaxation of the stack in our DFT code, 8 runs (218 atoms): 167 to 332 s each on 16 vCPUs (AMD EPYC)."]}